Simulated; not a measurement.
{"material": "RhSn on InGaAs₂(001)", "family": "metallic compounds on III–V and II–VI semiconductors", "design": {"semiconductor": "InGaAs2", "face": "(001)", "contact": "RhSn"}, "name": "RhSn on InGaAs₂(001)", "semiconductor": "InGaAs2", "semiconductor_face": "(001)", "contact": "RhSn", "contact_structure": "relaxed from COD 1538742", "contact_space_group": "P2_13", "spin": "none, so any magnetic order is left out", "terminating_element": null, "segregated_element": null, "method": "Periodic cells of alternating semiconductor and contact, each with two interfaces and its own orientation of the contact, which takes the strain. The learned potential PET-MAD chose each cell's endings and arrangement. Our DFT code then relaxed all but the semiconductor's middle in r²SCAN (PAW, 480 eV). A barrier joins r²SCAN's Fermi level to the bulk's HSE06 band edges through the electrostatic potential in that middle, with spin–orbit coupling in the valence edge. It and the interface energy are means of the cell's two interfaces. The interface energy is against the bulk semiconductor and the strained contact, whose strain energy is the learned potential's, at the chemical potentials given, which are in the middle of any range that is left free, and against the pure element for any added atoms. That with no reservoir has each cell at the potentials that favour it least, of those that the two crystals allow with the difference between the two mixed elements held as given. A relaxation has settled once its forces are under 0.12 eV/Å and the next step promises under 0.03 eV, or once they are under 0.35 eV/Å and two steps have gained under 0.03 eV.", "check_against_measurements": {"summary": "This method failed its comparison with measurements on such contacts. Against 47 published barriers of cleanly laid contacts on III–V crystals, nearly all pure metals and two on an antimony-covered face, it was 0.30 eV off (root mean square), and 0.19 eV too low on average. The difference between two contacts on one crystal was 0.22 eV off, which is worse than the 0.17 eV of predicting none, though the difference between two semiconductors under one metal did beat that. These compounds, the ordered alloys and interface energies are unchecked. So these values are this method's, and aren't known to be a real contact's.", "properties": {}}, "notes": ["arsenic's chemical potential is against its layers as r²SCAN relaxed them, which lie much further apart than in grey arsenic", "every interface is clean and at 0 K; the search lets the outer 3 to 4 Å of each crystal mix, which for a reactive metal can take up most or all of the contact, as that may be only 11 Å thick", "the search is short and can miss the lowest arrangement, and the barriers have no image lowering or band bending", "the k-mesh is shifted to leave out the zone's centre, so states at a band's very edge aren't sampled; a negative barrier means that the Fermi level lies in the band, and its size is rough", "VASP supplied the band edges' small steps from the k-mesh to the true extrema, and the spin–orbit shift", "the two mixed elements' chemical potentials differ as the energies of formation of InAs and GaAs do, or as nearly as the contact allows", "InGaAs₂ is an ordered crystal, which stands for the alloy with equal parts"], "caution": "Some of these results are doubtful; see the notes after them.", "electron_barrier_eV": -0.0, "hole_barrier_eV": 0.52, "hse06_band_gap_eV": 0.52, "interface_energy_J_per_m2": 0.85, "interface_energy_with_no_reservoir_J_per_m2": 1.01, "values_are": "means over the cells", "cells_without_a_result": 0, "barrier_standard_error_eV": 0.1, "barrier_standard_error_is": "from the 0.14 eV by which such a contact's cells usually scatter", "chemical_potentials_against_the_elements_eV": {"In": -0.36, "Ga": -0.49, "As": -0.36, "Rh": -0.52, "Sn": -0.52}, "cells": [{"contact_face": "(110)", "contact_strains_percent": [-1.3, -6.9], "area_angstrom2": 103.5, "formula": "As54Ga24In30Rh47Sn44", "electron_barrier_eV": 0.01, "hole_barrier_eV": 0.51, "interface_energy_J_per_m2": 0.83, "rough_electron_barriers_at_the_semiconductors_upper_and_lower_faces_from_the_field_in_its_middle_eV": [0.08, -0.07], "k_mesh": [4, 2, 1], "largest_force_eV_per_angstrom": 0.083, "relaxation_settled": true, "thickest_mixed_layer_angstrom": 0.4, "contact_atoms": 91, "contact_atoms_over_3.6_angstrom_from_the_semiconductors": 61, "structure_from_the_learned_potential": {"lattice_angstrom": [[8.308, 0.0, 0.0], [0.0, 12.462, 0.0], [2.969, 4.373, 42.055]], "species": ["Sn", "Sn", "Sn", "Sn", "Sn", "Sn", "Sn", "Sn", "Rh", "Rh", "Rh", "Rh", "Rh", "Rh", "Sn", "Rh", "Rh", "Rh", "Sn", "Rh", "As", "Sn", "As", "As", "Rh", "As", "As", "As", "In", "In", "In", "In", "In", "In", "As", "As", "As", "As", "As", "As", "Ga", "Ga", "Ga", "Ga", "Ga", "Ga", "As", "As", "As", "As", "As", "As", "In", "In", "In", "In", "In", "In", "As", "As", "As", "As", "As", "As", "Ga", "Ga", "Ga", "Ga", "Ga", "Ga", "As", "As", "As", "As", "As", "As", "In", "In", "In", "In", "In", "In", "As", "As", "As", "As", "As", "As", "Ga", "Ga", "Ga", "Ga", "Ga", "Ga", "As", "As", "As", "As", "As", "As", "In", "In", "In", "In", "In", "In", "As", "As", "As", "As", "As", "As", "Ga", "Ga", "Ga", "Ga", "Ga", "Ga", "As", "As", "As", "As", "As", "As", "In", "In", "In", "In", "In", "In", "Sn", "Sn", "Sn", "Rh", "Sn", "Rh", "Sn", "Sn", "Rh", "Rh", "Rh", "Rh", "Rh", "Rh", "Rh", "Sn", "Sn", "Rh", "Rh", "Sn", "Rh", "Sn", "Sn", "Sn", "Sn", "Sn", "Sn", "Sn", "Sn", "Sn", "Rh", "Rh", "Rh", "Rh", "Rh", "Rh", "Rh", "Rh", "Rh", "Rh", "Rh", "Rh", "Sn", "Sn", "Sn", "Sn", "Sn", "Sn", "Sn", "Sn", "Sn", "Sn", "Sn", "Sn", "Rh", "Rh", "Rh", "Rh", "Rh", "Rh", "Rh", "Rh", "Rh", "Rh", "Rh", "Rh", "Sn", "Sn", "Sn"], "cartesian_positions_angstrom": [[0.61, 6.197, -16.13], [6.178, 10.387, -16.098], [3.158, 1.936, -16.025], [3.387, 5.161, -15.637], [6.096, 1.05, -15.58], [0.19, 9.073, -14.669], [3.312, 10.139, -14.914], [6.23, 6.166, -14.85], [5.28, 3.521, -14.799], [7.925, 11.77, -14.56], [2.548, 7.628, -14.748], [7.994, 4.308, -14.268], [2.335, 12.408, -14.208], [5.418, 8.518, -14.058], [0.499, 1.806, -13.832], [5.205, 11.647, -13.927], [2.483, 3.405, -13.898], [4.27, 5.701, -13.054], [1.188, 5.931, -13.006], [6.363, 1.679, -12.884], [1.093, 11.109, -12.555], [3.79, 1.347, -12.641], [6.245, 4.118, -12.582], [3.648, 7.972, -12.556], [1.246, 8.483, -12.225], [6.86, 11.876, -12.206], [6.999, 8.31, -12.042], [2.837, 4.326, -11.614], [5.948, 6.266, -10.637], [6.441, 2.009, -10.306], [6.217, 10.097, -10.244], [1.866, 9.932, -10.092], [2.401, 1.933, -10.196], [1.771, 6.687, -10.117], [4.082, 10.409, -8.75], [4.041, 6.303, -8.77], [0.195, 2.075, -8.718], [7.98, 6.181, -8.712], [8.181, 10.377, -8.515], [4.424, 2.125, -8.584], [0.066, 0.022, -7.261], [8.342, 4.182, -7.317], [8.167, 8.236, -7.25], [4.242, 12.485, -7.29], [4.196, 4.246, -7.299], [4.09, 8.319, -7.32], [6.29, -0.003, -5.914], [6.267, 4.16, -5.929], [6.122, 8.309, -5.897], [2.15, 12.465, -5.933], [2.105, 4.161, -5.949], [2.007, 8.295, -5.948], [6.231, 10.385, -4.323], [6.231, 2.077, -4.323], [6.231, 6.231, -4.323], [2.077, 10.385, -4.323], [2.077, 2.077, -4.323], [2.077, 6.231, -4.323], [0.0, 10.385, -2.726], [8.308, 2.077, -2.726], [8.308, 6.231, -2.726], [4.154, 10.385, -2.726], [4.154, 2.077, -2.726], [4.154, 6.231, -2.726], [0.0, 0.0, -1.363], [8.308, 4.154, -1.363], [8.308, 8.308, -1.363], [4.154, 12.462, -1.363], [4.154, 4.154, -1.363], [4.154, 8.308, -1.363], [6.231, 0.0, 0.0], [6.231, 4.154, 0.0], [6.231, 8.308, 0.0], [2.077, 12.462, 0.0], [2.077, 4.154, 0.0], [2.077, 8.308, 0.0], [6.231, 10.385, 1.597], [6.231, 2.077, 1.597], [6.231, 6.231, 1.597], [2.077, 10.385, 1.597], [2.077, 2.077, 1.597], [2.077, 6.231, 1.597], [0.0, 10.385, 3.195], [8.308, 2.077, 3.195], [8.308, 6.231, 3.195], [4.154, 10.385, 3.195], [4.154, 2.077, 3.195], [4.154, 6.231, 3.195], [0.0, 0.0, 4.557], [8.308, 4.154, 4.557], [8.308, 8.308, 4.557], [4.154, 12.462, 4.557], [4.154, 4.154, 4.557], [4.154, 8.308, 4.557], [6.227, 0.015, 5.902], [6.234, 4.131, 5.911], [6.227, 8.3, 5.935], [2.082, 12.456, 5.928], [2.076, 4.156, 5.94], [2.08, 8.299, 5.947], [6.193, 10.414, 7.486], [6.233, 6.194, 7.502], [6.248, 2.068, 7.522], [2.086, 2.07, 7.528], [2.068, 10.386, 7.538], [2.074, 6.224, 7.564], [8.255, 10.432, 9.092], [4.178, 2.097, 9.13], [0.009, 2.022, 9.131], [8.275, 6.215, 9.138], [4.157, 10.421, 9.133], [4.19, 6.173, 9.146], [8.152, 8.368, 10.413], [4.234, 8.293, 10.418], [0.021, 4.093, 10.464], [4.163, 0.053, 10.507], [8.288, 12.433, 10.554], [4.245, 4.117, 10.574], [2.034, 8.266, 11.551], [2.102, 0.03, 11.908], [2.093, 3.996, 11.897], [6.354, 4.031, 11.951], [6.187, 0.014, 11.955], [6.183, 8.336, 11.972], [1.559, 6.228, 13.094], [2.286, 10.207, 13.227], [6.643, 6.153, 13.495], [6.004, 10.477, 13.672], [1.652, 2.012, 13.684], [6.523, 1.941, 13.751], [4.327, 3.724, 14.731], [0.394, 11.572, 15.088], [3.291, 7.484, 15.174], [0.323, 6.806, 15.299], [3.591, -0.004, 15.669], [8.212, 1.723, 15.739], [0.469, 4.302, 15.805], [6.462, 8.27, 15.809], [2.546, 10.008, 15.814], [5.33, 5.924, 15.891], [5.366, 10.562, 16.323], [2.591, 2.384, 16.281], [5.398, 1.749, 16.43], [2.517, 5.6, 17.009], [8.128, 9.867, 17.022], [7.001, 12.347, 17.413], [1.485, 7.989, 17.532], [1.458, 12.249, 17.589], [4.201, 8.069, 17.696], [4.408, 3.938, 17.645], [7.009, 3.9, 17.762], [0.713, 2.225, 18.316], [3.443, 10.535, 18.305], [6.273, 6.396, 18.375], [0.659, 5.347, 18.912], [3.502, 1.21, 18.706], [6.211, 9.532, 18.854], [3.455, 6.308, 19.563], [6.256, 2.146, 19.597], [0.694, 10.478, 19.518], [2.64, 3.694, 19.609], [5.416, 12.054, 19.555], [8.171, 7.889, 19.652], [5.373, 4.519, 20.324], [8.146, 0.366, 20.258], [2.606, 8.686, 20.306], [8.169, 3.574, 20.75], [2.656, 11.888, 20.618], [5.402, 7.737, 20.694], [1.497, 6.03, 21.459], [4.283, 1.825, 21.401], [7.05, 10.166, 21.442], [7.188, 6.022, 21.506], [1.671, 1.837, 21.42], [4.439, 10.196, 21.447], [6.262, 0.178, 22.153], [0.729, 8.49, 22.192], [3.465, 4.316, 22.155], [6.205, 3.28, 22.716], [0.74, 11.607, 22.649], [3.494, 7.458, 22.674], [0.668, 4.241, 23.362], [3.517, 0.116, 23.42], [6.275, 8.398, 23.372], [8.201, 1.63, 23.429], [2.692, 9.997, 23.416], [5.405, 5.801, 23.453], [2.595, 2.474, 23.947], [5.461, 10.804, 24.071], [8.134, 6.614, 24.145], [5.45, 1.505, 24.516], [8.27, 9.796, 24.507], [2.642, 5.61, 24.416], [7.015, 3.932, 25.248], [1.609, 12.285, 25.32], [4.342, 8.115, 25.213], [4.281, 3.825, 25.405], [7.3, 12.27, 25.271], [1.755, 8.024, 25.304]]}, "structure_relaxed_in_r2scan": {"lattice_angstrom": [[8.308, 0.0, 0.0], [0.0, 12.462, 0.0], [3.021, 4.381, 42.086]], "species": ["Sn", "Sn", "Sn", "Sn", "Sn", "Sn", "Sn", "Sn", "Rh", "Rh", "Rh", "Rh", "Rh", "Rh", "Sn", "Rh", "Rh", "Rh", "Sn", "Rh", "As", "Sn", "As", "As", "Rh", "As", "As", "As", "In", "In", "In", "In", "In", "In", "As", "As", "As", "As", "As", "As", "Ga", "Ga", "Ga", "Ga", "Ga", "Ga", "As", "As", "As", "As", "As", "As", "In", "In", "In", "In", "In", "In", "As", "As", "As", "As", "As", "As", "Ga", "Ga", "Ga", "Ga", "Ga", "Ga", "As", "As", "As", "As", "As", "As", "In", "In", "In", "In", "In", "In", "As", "As", "As", "As", "As", "As", "Ga", "Ga", "Ga", "Ga", "Ga", "Ga", "As", "As", "As", "As", "As", "As", "In", "In", "In", "In", "In", "In", "As", "As", "As", "As", "As", "As", "Ga", "Ga", "Ga", "Ga", "Ga", "Ga", "As", "As", "As", "As", "As", "As", "In", "In", "In", "In", "In", "In", "Sn", "Sn", "Sn", "Rh", "Sn", "Rh", "Sn", "Sn", "Rh", "Rh", "Rh", "Rh", "Rh", "Rh", "Rh", "Sn", "Sn", "Rh", "Rh", "Sn", "Rh", "Sn", "Sn", "Sn", "Sn", "Sn", "Sn", "Sn", "Sn", "Sn", "Rh", "Rh", "Rh", "Rh", "Rh", "Rh", "Rh", "Rh", "Rh", "Rh", "Rh", "Rh", "Sn", "Sn", "Sn", "Sn", "Sn", "Sn", "Sn", "Sn", "Sn", "Sn", "Sn", "Sn", "Rh", "Rh", "Rh", "Rh", "Rh", "Rh", "Rh", "Rh", "Rh", "Rh", "Rh", "Rh", "Sn", "Sn", "Sn"], "cartesian_positions_angstrom": [[0.575, 6.192, -16.136], [6.156, 10.397, -16.116], [3.133, 1.945, -16.012], [3.332, 5.158, -15.638], [6.047, 1.059, -15.602], [0.123, 9.058, -14.656], [3.307, 10.111, -14.94], [6.187, 6.135, -14.882], [5.254, 3.535, -14.798], [7.89, 11.772, -14.562], [2.472, 7.638, -14.763], [7.934, 4.269, -14.22], [2.319, 12.352, -14.222], [5.446, 8.507, -14.089], [0.509, 1.782, -13.898], [5.158, 11.698, -13.975], [2.442, 3.427, -13.889], [4.266, 5.708, -13.065], [1.171, 5.898, -13.005], [6.373, 1.725, -12.907], [1.086, 11.107, -12.555], [3.781, 1.344, -12.678], [6.226, 4.156, -12.5], [3.635, 7.962, -12.586], [1.232, 8.455, -12.215], [6.813, 11.92, -12.228], [6.991, 8.297, -12.02], [2.859, 4.304, -11.616], [5.982, 6.266, -10.62], [6.434, 2.02, -10.309], [6.26, 10.122, -10.265], [1.88, 9.912, -10.114], [2.419, 1.857, -10.208], [1.811, 6.663, -10.152], [4.109, 10.413, -8.769], [4.071, 6.285, -8.748], [0.208, 2.081, -8.718], [8.016, 6.188, -8.691], [8.201, 10.386, -8.515], [4.42, 2.119, -8.555], [0.065, 0.04, -7.27], [8.357, 4.174, -7.318], [8.2, 8.238, -7.256], [4.24, 12.476, -7.291], [4.208, 4.235, -7.288], [4.121, 8.324, -7.334], [6.292, -0.005, -5.91], [6.282, 4.162, -5.921], [6.146, 8.312, -5.896], [2.148, 12.464, -5.93], [2.113, 4.162, -5.938], [2.031, 8.3, -5.948], [6.231, 10.385, -4.323], [6.231, 2.077, -4.323], [6.231, 6.231, -4.323], [2.077, 10.385, -4.323], [2.077, 2.077, -4.323], [2.077, 6.231, -4.323], [0.0, 10.385, -2.726], [8.308, 2.077, -2.726], [8.308, 6.231, -2.726], [4.154, 10.385, -2.726], [4.154, 2.077, -2.726], [4.154, 6.231, -2.726], [0.0, 0.0, -1.363], [8.308, 4.154, -1.363], [8.308, 8.308, -1.363], [4.154, 12.462, -1.363], [4.154, 4.154, -1.363], [4.154, 8.308, -1.363], [6.231, 0.0, 0.0], [6.231, 4.154, 0.0], [6.231, 8.308, 0.0], [2.077, 12.462, 0.0], [2.077, 4.154, 0.0], [2.077, 8.308, 0.0], [6.231, 10.385, 1.597], [6.231, 2.077, 1.597], [6.231, 6.231, 1.597], [2.077, 10.385, 1.597], [2.077, 2.077, 1.597], [2.077, 6.231, 1.597], [0.0, 10.385, 3.195], [8.308, 2.077, 3.195], [8.308, 6.231, 3.195], [4.154, 10.385, 3.195], [4.154, 2.077, 3.195], [4.154, 6.231, 3.195], [0.0, 0.0, 4.557], [8.308, 4.154, 4.557], [8.308, 8.308, 4.557], [4.154, 12.462, 4.557], [4.154, 4.154, 4.557], [4.154, 8.308, 4.557], [6.228, 0.013, 5.897], [6.234, 4.135, 5.904], [6.228, 8.302, 5.928], [2.082, 12.456, 5.919], [2.076, 4.16, 5.933], [2.081, 8.301, 5.937], [6.2, 10.413, 7.49], [6.239, 6.197, 7.502], [6.25, 2.069, 7.517], [2.093, 2.07, 7.522], [2.076, 10.387, 7.535], [2.086, 6.23, 7.561], [8.266, 10.438, 9.083], [4.181, 2.106, 9.109], [0.013, 2.019, 9.11], [8.287, 6.217, 9.124], [4.16, 10.426, 9.123], [4.197, 6.18, 9.139], [8.169, 8.369, 10.408], [4.254, 8.302, 10.418], [0.026, 4.094, 10.448], [4.159, 0.062, 10.488], [8.284, 12.441, 10.557], [4.26, 4.123, 10.568], [2.052, 8.271, 11.544], [2.104, 0.028, 11.881], [2.11, 3.967, 11.87], [6.361, 4.026, 11.919], [6.174, 0.054, 11.927], [6.209, 8.341, 11.954], [1.555, 6.2, 13.054], [2.306, 10.215, 13.232], [6.636, 6.147, 13.496], [6.106, 10.509, 13.662], [1.666, 1.985, 13.72], [6.513, 1.964, 13.782], [4.34, 3.735, 14.761], [0.368, 11.561, 15.068], [3.269, 7.512, 15.188], [0.352, 6.775, 15.256], [3.6, -0.002, 15.694], [8.212, 1.733, 15.757], [0.472, 4.294, 15.815], [6.492, 8.263, 15.807], [2.562, 10.041, 15.818], [5.307, 5.964, 15.891], [5.372, 10.544, 16.32], [2.6, 2.373, 16.294], [5.398, 1.717, 16.469], [2.504, 5.58, 17.012], [8.139, 9.866, 17.019], [6.999, 12.345, 17.444], [1.464, 7.972, 17.536], [1.435, 12.244, 17.563], [4.193, 8.072, 17.688], [4.401, 3.936, 17.662], [6.988, 3.932, 17.729], [0.698, 2.236, 18.32], [3.431, 10.538, 18.315], [6.257, 6.407, 18.39], [0.633, 5.353, 18.912], [3.47, 1.211, 18.739], [6.195, 9.54, 18.864], [3.445, 6.305, 19.562], [6.251, 2.145, 19.568], [0.689, 10.474, 19.529], [2.63, 3.717, 19.628], [5.398, 12.069, 19.583], [8.158, 7.912, 19.662], [5.374, 4.503, 20.331], [8.152, 0.351, 20.274], [2.607, 8.663, 20.312], [8.168, 3.555, 20.746], [2.65, 11.881, 20.626], [5.391, 7.73, 20.7], [1.46, 6.037, 21.448], [4.259, 1.833, 21.393], [7.019, 10.161, 21.43], [7.165, 6.025, 21.529], [1.657, 1.836, 21.436], [4.414, 10.185, 21.476], [6.265, 0.185, 22.152], [0.718, 8.505, 22.198], [3.455, 4.332, 22.157], [6.202, 3.286, 22.715], [0.724, 11.596, 22.674], [3.477, 7.445, 22.702], [0.67, 4.251, 23.362], [3.515, 0.107, 23.42], [6.27, 8.397, 23.405], [8.212, 1.665, 23.488], [2.689, 9.999, 23.483], [5.402, 5.81, 23.517], [2.608, 2.458, 23.969], [5.475, 10.797, 24.075], [8.144, 6.594, 24.171], [5.465, 1.502, 24.49], [8.264, 9.793, 24.521], [2.648, 5.589, 24.446], [6.999, 3.924, 25.274], [1.601, 12.294, 25.346], [4.322, 8.09, 25.281], [4.302, 3.819, 25.417], [7.29, 12.265, 25.299], [1.745, 8.034, 25.312]]}}, {"contact_face": "(110)", "contact_strains_percent": [-1.3, -6.9], "area_angstrom2": 103.5, "formula": "As42Ga25In24Rh39Sn39", "electron_barrier_eV": -0.01, "hole_barrier_eV": 0.53, "interface_energy_J_per_m2": 0.86, "rough_electron_barriers_at_the_semiconductors_upper_and_lower_faces_from_the_field_in_its_middle_eV": [-0.11, 0.08], "k_mesh": [4, 2, 1], "largest_force_eV_per_angstrom": 0.093, "relaxation_settled": true, "thickest_mixed_layer_angstrom": 0.0, "contact_atoms": 78, "contact_atoms_over_3.6_angstrom_from_the_semiconductors": 50, "structure_from_the_learned_potential": {"lattice_angstrom": [[8.308, 0.0, 0.0], [0.0, 12.462, 0.0], [-3.665, -3.707, 35.324]], "species": ["Rh", "Rh", "Rh", "Rh", "Rh", "Rh", "Rh", "Rh", "Rh", "Sn", "Sn", "Sn", "Sn", "Sn", "Sn", "Sn", "Sn", "Sn", "Rh", "Rh", "Rh", "Sn", "Sn", "Sn", "In", "In", "In", "In", "In", "In", "As", "As", "As", "As", "As", "As", "Ga", "Ga", "Ga", "Ga", "Ga", "Ga", "As", "As", "As", "As", "As", "As", "In", "In", "In", "In", "In", "In", "As", "As", "As", "As", "As", "As", "Ga", "Ga", "Ga", "Ga", "Ga", "Ga", "As", "As", "As", "As", "As", "As", "In", "In", "In", "In", "In", "In", "As", "As", "As", "As", "As", "As", "Ga", "Ga", "Ga", "Ga", "Ga", "Ga", "As", "As", "As", "As", "As", "As", "In", "In", "In", "In", "In", "In", "As", "As", "As", "As", "As", "As", "Ga", "Ga", "Ga", "Ga", "Ga", "Ga", "Ga", "Sn", "Rh", "Sn", "Sn", "Rh", "Rh", "Rh", "Rh", "Rh", "Rh", "Rh", "Rh", "Rh", "Rh", "Rh", "Sn", "Sn", "Sn", "Sn", "Sn", "Sn", "Sn", "Sn", "Sn", "Sn", "Sn", "Sn", "Rh", "Rh", "Rh", "Rh", "Rh", "Rh", "Rh", "Rh", "Rh", "Rh", "Rh", "Rh", "Sn", "Sn", "Sn", "Sn", "Sn", "Sn", "Sn", "Sn", "Sn", "Sn", "Sn", "Sn", "Rh", "Rh", "Rh"], "cartesian_positions_angstrom": [[3.047, 3.966, -15.33], [0.305, 12.273, -15.274], [5.821, 8.125, -15.283], [3.111, 0.751, -14.825], [5.848, 4.912, -14.807], [0.322, 9.062, -14.755], [5.884, 12.465, -14.252], [3.049, 8.275, -14.182], [0.277, 4.105, -14.147], [7.742, 6.69, -14.123], [2.235, 10.828, -14.124], [4.985, 2.55, -14.128], [5.002, 9.928, -13.418], [2.212, 5.752, -13.475], [7.813, 1.551, -13.313], [4.951, 6.815, -12.901], [2.241, 2.66, -12.845], [7.824, 10.968, -12.797], [6.944, 8.48, -12.278], [1.632, 0.143, -12.247], [4.156, 4.357, -12.277], [6.896, 4.29, -12.098], [1.362, 8.297, -12.006], [4.308, 0.073, -12.094], [5.602, 2.204, -10.465], [2.002, 10.669, -10.36], [2.54, 5.691, -10.38], [6.683, 6.628, -10.271], [6.308, 9.838, -10.097], [1.666, 1.536, -10.003], [4.125, 10.404, -8.753], [0.394, 6.144, -8.71], [7.831, 2.098, -8.708], [4.473, 6.303, -8.716], [0.052, 10.404, -8.58], [3.825, 2.116, -8.57], [-0.16, 0.032, -7.269], [8.276, 4.132, -7.321], [8.507, 8.273, -7.287], [4.078, 12.463, -7.293], [4.151, 4.241, -7.273], [4.251, 8.334, -7.316], [6.122, -0.005, -5.896], [6.227, 4.157, -5.921], [6.351, 8.303, -5.959], [1.984, 12.464, -5.941], [2.052, 4.162, -5.935], [2.216, 8.307, -5.902], [6.231, 10.385, -4.323], [6.231, 2.077, -4.323], [6.231, 6.231, -4.323], [2.077, 10.385, -4.323], [2.077, 2.077, -4.323], [2.077, 6.231, -4.323], [0.0, 10.385, -2.726], [8.308, 2.077, -2.726], [8.308, 6.231, -2.726], [4.154, 10.385, -2.726], [4.154, 2.077, -2.726], [4.154, 6.231, -2.726], [0.0, 0.0, -1.363], [8.308, 4.154, -1.363], [8.308, 8.308, -1.363], [4.154, 12.462, -1.363], [4.154, 4.154, -1.363], [4.154, 8.308, -1.363], [6.231, 0.0, 0.0], [6.231, 4.154, 0.0], [6.231, 8.308, 0.0], [2.077, 12.462, 0.0], [2.077, 4.154, 0.0], [2.077, 8.308, 0.0], [6.231, 10.385, 1.597], [6.231, 2.077, 1.597], [6.231, 6.231, 1.597], [2.077, 10.385, 1.597], [2.077, 2.077, 1.597], [2.077, 6.231, 1.597], [0.0, 10.385, 3.195], [8.308, 2.077, 3.195], [8.308, 6.231, 3.195], [4.154, 10.385, 3.195], [4.154, 2.077, 3.195], [4.154, 6.231, 3.195], [0.0, 0.0, 4.557], [8.308, 4.154, 4.557], [8.308, 8.308, 4.557], [4.154, 12.462, 4.557], [4.154, 4.154, 4.557], [4.154, 8.308, 4.557], [6.226, 0.07, 5.926], [6.278, 4.168, 5.979], [6.21, 8.416, 5.968], [2.098, 12.438, 5.912], [2.084, 4.113, 5.918], [2.036, 8.206, 5.915], [1.883, 10.303, 7.418], [2.343, 2.057, 7.505], [6.261, 6.315, 7.512], [1.906, 6.139, 7.554], [6.474, 2.086, 7.595], [6.066, 10.541, 7.597], [4.064, 6.094, 8.987], [0.331, 1.7, 9.069], [3.852, 10.425, 9.155], [8.213, 10.382, 9.162], [4.415, 2.252, 9.254], [8.175, 6.144, 9.384], [4.744, 8.31, 9.893], [7.16, 8.416, 10.433], [0.919, 12.243, 10.637], [3.982, 4.211, 10.693], [3.942, 0.915, 11.198], [6.864, 5.003, 11.201], [1.305, 9.343, 11.252], [0.356, 2.726, 11.482], [3.159, 11.058, 11.51], [5.847, 11.08, 11.64], [3.062, 6.833, 11.636], [0.489, 7.005, 11.69], [6.003, 2.744, 11.784], [4.858, 8.592, 12.436], [2.114, 4.408, 12.474], [7.612, 0.273, 12.542], [2.086, 1.206, 12.822], [4.928, 5.362, 12.845], [7.638, 9.546, 12.89], [4.834, 0.424, 13.506], [7.654, 4.607, 13.538], [2.088, 8.75, 13.576], [6.792, 7.16, 13.474], [4.004, 2.983, 13.53], [1.261, 11.306, 13.542], [4.052, 10.375, 14.241], [6.799, 2.083, 14.278], [1.271, 6.225, 14.279], [1.261, 3.07, 14.75], [4.05, 7.226, 14.757], [6.804, 11.388, 14.786], [5.862, 4.783, 15.478], [0.299, 8.923, 15.496], [3.081, 0.618, 15.477], [3.251, 4.758, 15.48], [6.003, 8.9, 15.49], [0.476, 0.617, 15.506], [2.122, 10.628, 16.246], [4.89, 2.329, 16.251], [7.662, 6.481, 16.273], [2.154, 7.439, 16.66], [4.908, 11.595, 16.657], [7.684, 3.288, 16.666], [4.886, 6.633, 17.316], [7.645, 10.781, 17.329], [2.122, 2.483, 17.306], [4.068, 9.218, 17.39], [6.825, 0.904, 17.387], [1.297, 5.063, 17.378], [6.841, 8.27, 18.096], [1.307, -0.044, 18.079], [4.069, 4.126, 18.082], [1.301, 9.3, 18.567], [4.056, 0.994, 18.595], [6.823, 5.159, 18.596], [3.154, 6.832, 19.333], [5.895, 10.986, 19.346], [0.361, 2.691, 19.289], [0.526, 6.83, 19.274], [3.29, 10.987, 19.29], [6.033, 2.691, 19.272]]}, "structure_relaxed_in_r2scan": {"lattice_angstrom": [[8.308, 0.0, 0.0], [0.0, 12.462, 0.0], [-3.663, -3.698, 35.405]], "species": ["Rh", "Rh", "Rh", "Rh", "Rh", "Rh", "Rh", "Rh", "Rh", "Sn", "Sn", "Sn", "Sn", "Sn", "Sn", "Sn", "Sn", "Sn", "Rh", "Rh", "Rh", "Sn", "Sn", "Sn", "In", "In", "In", "In", "In", "In", "As", "As", "As", "As", "As", "As", "Ga", "Ga", "Ga", "Ga", "Ga", "Ga", "As", "As", "As", "As", "As", "As", "In", "In", "In", "In", "In", "In", "As", "As", "As", "As", "As", "As", "Ga", "Ga", "Ga", "Ga", "Ga", "Ga", "As", "As", "As", "As", "As", "As", "In", "In", "In", "In", "In", "In", "As", "As", "As", "As", "As", "As", "Ga", "Ga", "Ga", "Ga", "Ga", "Ga", "As", "As", "As", "As", "As", "As", "In", "In", "In", "In", "In", "In", "As", "As", "As", "As", "As", "As", "Ga", "Ga", "Ga", "Ga", "Ga", "Ga", "Ga", "Sn", "Rh", "Sn", "Sn", "Rh", "Rh", "Rh", "Rh", "Rh", "Rh", "Rh", "Rh", "Rh", "Rh", "Rh", "Sn", "Sn", "Sn", "Sn", "Sn", "Sn", "Sn", "Sn", "Sn", "Sn", "Sn", "Sn", "Rh", "Rh", "Rh", "Rh", "Rh", "Rh", "Rh", "Rh", "Rh", "Rh", "Rh", "Rh", "Sn", "Sn", "Sn", "Sn", "Sn", "Sn", "Sn", "Sn", "Sn", "Sn", "Sn", "Sn", "Rh", "Rh", "Rh"], "cartesian_positions_angstrom": [[3.019, 3.963, -15.34], [0.298, 12.259, -15.305], [5.815, 8.122, -15.293], [3.081, 0.73, -14.889], [5.819, 4.892, -14.836], [0.295, 9.043, -14.82], [5.85, 12.466, -14.296], [3.032, 8.286, -14.25], [0.236, 4.1, -14.165], [7.714, 6.677, -14.139], [2.217, 10.818, -14.17], [4.953, 2.53, -14.175], [4.98, 9.936, -13.48], [2.165, 5.763, -13.486], [7.798, 1.546, -13.411], [4.916, 6.805, -12.918], [2.21, 2.63, -12.891], [7.804, 10.97, -12.822], [6.908, 8.482, -12.301], [1.609, 0.116, -12.26], [4.073, 4.35, -12.301], [6.824, 4.299, -12.135], [1.337, 8.315, -12.103], [4.275, 0.075, -12.144], [5.65, 2.121, -10.481], [1.97, 10.624, -10.392], [2.563, 5.586, -10.344], [6.706, 6.612, -10.307], [6.326, 9.827, -10.112], [1.745, 1.523, -10.026], [4.118, 10.4, -8.762], [0.41, 6.17, -8.693], [7.878, 2.076, -8.726], [4.491, 6.288, -8.69], [0.054, 10.4, -8.555], [3.884, 2.13, -8.555], [-0.137, 0.032, -7.266], [8.272, 4.136, -7.344], [8.498, 8.281, -7.275], [4.096, 12.458, -7.301], [4.158, 4.249, -7.253], [4.247, 8.334, -7.319], [6.134, -0.005, -5.891], [6.237, 4.157, -5.912], [6.342, 8.304, -5.949], [1.999, 12.466, -5.937], [2.044, 4.16, -5.932], [2.215, 8.309, -5.892], [6.231, 10.385, -4.323], [6.231, 2.077, -4.323], [6.231, 6.231, -4.323], [2.077, 10.385, -4.323], [2.077, 2.077, -4.323], [2.077, 6.231, -4.323], [0.0, 10.385, -2.726], [8.308, 2.077, -2.726], [8.308, 6.231, -2.726], [4.154, 10.385, -2.726], [4.154, 2.077, -2.726], [4.154, 6.231, -2.726], [0.0, 0.0, -1.363], [8.308, 4.154, -1.363], [8.308, 8.308, -1.363], [4.154, 12.462, -1.363], [4.154, 4.154, -1.363], [4.154, 8.308, -1.363], [6.231, 0.0, 0.0], [6.231, 4.154, 0.0], [6.231, 8.308, 0.0], [2.077, 12.462, 0.0], [2.077, 4.154, 0.0], [2.077, 8.308, 0.0], [6.231, 10.385, 1.597], [6.231, 2.077, 1.597], [6.231, 6.231, 1.597], [2.077, 10.385, 1.597], [2.077, 2.077, 1.597], [2.077, 6.231, 1.597], [0.0, 10.385, 3.195], [8.308, 2.077, 3.195], [8.308, 6.231, 3.195], [4.154, 10.385, 3.195], [4.154, 2.077, 3.195], [4.154, 6.231, 3.195], [0.0, 0.0, 4.557], [8.308, 4.154, 4.557], [8.308, 8.308, 4.557], [4.154, 12.462, 4.557], [4.154, 4.154, 4.557], [4.154, 8.308, 4.557], [6.225, 0.075, 5.909], [6.269, 4.152, 5.956], [6.217, 8.411, 5.962], [2.102, 12.458, 5.912], [2.078, 4.127, 5.91], [2.057, 8.206, 5.899], [1.999, 10.305, 7.401], [2.279, 2.08, 7.524], [6.274, 6.291, 7.497], [1.929, 6.153, 7.561], [6.429, 2.082, 7.602], [6.097, 10.547, 7.587], [4.095, 6.123, 8.98], [0.261, 1.695, 9.079], [3.938, 10.424, 9.194], [8.303, 10.355, 9.066], [4.35, 2.254, 9.234], [8.193, 6.048, 9.355], [4.82, 8.304, 9.983], [7.266, 8.361, 10.309], [0.823, 12.186, 10.647], [4.022, 4.229, 10.684], [3.843, 0.902, 11.175], [6.827, 5.011, 11.208], [1.285, 9.303, 11.269], [0.344, 2.732, 11.49], [3.104, 11.045, 11.553], [5.802, 11.044, 11.676], [3.054, 6.84, 11.69], [0.48, 6.939, 11.682], [6.016, 2.743, 11.808], [4.802, 8.597, 12.532], [2.108, 4.405, 12.455], [7.556, 0.264, 12.547], [2.036, 1.223, 12.841], [4.909, 5.347, 12.849], [7.609, 9.531, 12.875], [4.798, 0.445, 13.456], [7.653, 4.596, 13.514], [2.064, 8.764, 13.559], [6.782, 7.154, 13.475], [3.99, 2.986, 13.551], [1.226, 11.322, 13.564], [4.02, 10.396, 14.282], [6.789, 2.065, 14.31], [1.265, 6.21, 14.292], [1.246, 3.082, 14.786], [4.036, 7.224, 14.802], [6.777, 11.401, 14.821], [5.859, 4.779, 15.497], [0.294, 8.916, 15.504], [3.076, 0.626, 15.499], [3.254, 4.742, 15.503], [6.01, 8.902, 15.493], [0.479, 0.61, 15.541], [2.088, 10.628, 16.285], [4.862, 2.323, 16.309], [7.64, 6.476, 16.301], [2.129, 7.418, 16.675], [4.877, 11.594, 16.692], [7.661, 3.271, 16.688], [4.88, 6.655, 17.326], [7.63, 10.808, 17.341], [2.11, 2.506, 17.334], [4.046, 9.224, 17.411], [6.804, 0.914, 17.433], [1.279, 5.067, 17.419], [6.839, 8.279, 18.104], [1.297, -0.033, 18.113], [4.069, 4.132, 18.114], [1.29, 9.318, 18.593], [4.047, 1.016, 18.655], [6.817, 5.174, 18.625], [3.146, 6.848, 19.353], [5.883, 10.995, 19.358], [0.357, 2.7, 19.329], [0.528, 6.852, 19.316], [3.286, 11.001, 19.336], [6.039, 2.706, 19.349]]}}], "notes_on_the_results": {"notes": ["at electron barriers under 0.17 eV the Fermi level is inside r²SCAN's own conduction band, whose electrons may hold the barrier up", "the search could add or remove atoms at the chemical potentials given, as if from a reservoir, and the interface energy includes what that gained; had the two crystals been their only source, with pure elements left over or the alloy's proportions shifted, the same cells would give 1.01 J/m², or less if those elements reacted in turn", "along (001) this ordered alloy is a stack of pure planes, and the search tried only three of each face's four endings, so which parent compound's layer meets the contact, and a surplus of up to a plane, may come from that limit or from only a slight preference", "the calculated gap is 0.2 to 0.4 eV narrower than the measured one"]}, "run_times": ["structure search with the learned potential PET-MAD, 2 runs (169 to 199 atoms): 808 to 892 s each on 16 vCPUs (AMD EPYC).", "r²SCAN relaxation in our DFT code (199 atoms): 369 s on 60 vCPUs (AMD EPYC).", "r²SCAN single point in our DFT code (199 atoms): 553 s on 60 vCPUs (AMD EPYC).", "r²SCAN relaxation in our DFT code (169 atoms): 374 s on 16 vCPUs (AMD EPYC).", "r²SCAN single point in our DFT code (169 atoms): 105 s on 60 vCPUs (Intel Xeon)."]}